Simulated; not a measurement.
{"formula": "NaCaP3O9", "space_group": "P-1", "property": "refractive index and optical absorption", "method": {"name": "r²SCAN by independent particles, moved to HSE06's gap, without excitons, local fields, phonons or spin–orbit coupling", "program": "dft", "known_error": "In our tests on 54 crystals with direct gaps over 1.2 eV, it missed the refractive index measured below the gap by 3% on average, while Abbe numbers were about a quarter too high, and absorption near the edge was often only half the measured."}, "notes": ["The onsets share the error of HSE06's gap. In our tests on 19 crystals other than halides to which it gave over 6 eV, HSE06 missed the measured gap, mostly an edge of absorption, by 0.65 eV on average, and was usually too narrow.", "The remaining notes are on the crystal's structure and ground state.", "The gap in r²SCAN is typically 20 to 30% too narrow, by our tests."], "structure": {"cell": {"a": 6.734, "b": 6.943, "c": 7.633, "alpha": 83.57, "beta": 81.29, "gamma": 82.87}, "sites": [["Na", "2i", 0.0353, 0.1257, 0.1595], ["Ca", "2i", 0.4869, 0.7741, 0.863], ["P", "2i", 0.1157, 0.6147, 0.2198], ["P", "2i", 0.3106, 0.8351, 0.4477], ["P", "2i", 0.3329, 0.298, 0.7762], ["O", "2i", 0.1222, 0.3646, 0.7111], ["O", "2i", 0.1598, 0.7677, 0.0689], ["O", "2i", 0.1805, 0.4061, 0.1968], ["O", "2i", 0.191, 0.669, 0.3958], ["O", "2i", 0.2622, 0.8432, 0.6436], ["O", "2i", 0.2855, 0.0154, 0.3247], ["O", "2i", 0.328, 0.1167, 0.9043], ["O", "2i", 0.4191, 0.4573, 0.8448], ["O", "2i", 0.4569, 0.2563, 0.5859]], "relaxed_in": "r²SCAN", "starting_structure": "a calculated one from the Materials Project"}, "values": {"refractive_index_at_long_wavelengths": 1.58, "electronic_permittivity": 2.5, "refractive_index_at_589_nm": 1.59, "refractive_index_at_589_nm_by_polarisation": {"at 31° from a": 1.58, "at 38° from c": 1.59, "at 39° from b": 1.6}, "birefringence_at_long_wavelengths": 0.026, "birefringence_at_589_nm": 0.027, "abbe_number": 82, "onset_of_direct_absorption_at_1_per_μm_eV": 8.2, "onset_above_band_gap_eV": 0.66, "onset_of_direct_absorption_at_10_per_μm_eV": 9.3, "direct_absorption_at_589_nm_per_μm": 0, "efficiency_of_an_ideal_solar_cell_0.5_μm_thick_by_direct_absorption_percent": 0.0}, "ground_state": {"method": "r²SCAN", "program": "dft", "energy_above_hull_meV_per_atom": 0, "magnetic_order": "none"}, "notes_on_the_results": {"notes": ["Every transition is moved up by 1.17 eV, which makes the least direct gap 7.60 eV, as in HSE06. The band gap in HSE06 is 7.53 eV, and without phonons nothing is absorbed between the two.", "The transition across r²SCAN's least direct gap, at Γ, is weak: its Kane energy 2|p|²/m is 0.30 eV, as a mean over polarisations. The first transition at that point whose mean Kane energy is 1 eV or more lies 0.94 eV higher.", "Direct absorption that is under 1 per μm, but can still matter in a thick piece, begins at the least direct gap of 7.60 eV.", "Some polarisation reaches 1 per μm at 7.79 eV, and at 8.37 eV all of them do, a spread of 0.58 eV. The first polarisation lies at 36° from b and the last at 27° from a, 88° apart.", "Up to 15 eV, the mean ε₂, smoothed, has a peak of 3.3 at 11.1 eV."]}, "run_times": {"this_property": ["HSE06 single point with band energies (28 atoms, 16 k-points, bands at 1 k-point): 28 s on 16 vCPUs (AMD EPYC).", "r²SCAN single point with independent-particle optics, 2 runs (28 atoms, 54 k-points): 18 s (1 k-point for the optics, 65 empty bands) and 4.5 min (93 empty bands) on 16 vCPUs (AMD EPYC).", "Together these used 85 vCPU-minutes."]}}